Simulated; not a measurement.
{"formula": "InSnF3", "space_group": "Cm", "property": "effective masses", "method": {"name": "r²SCAN+rVV10 without spin–orbit coupling or phonons, as the bare bands' conductivity masses, averaged over each edge's carriers at 300 K", "program": "The DFT code and BoltzTraP2 26.3.1", "known_error": "In our tests against HSE06 with spin–orbit coupling, r²SCAN's mean masses were 8% off for the electrons of 12 semiconductors and 13% off for the holes of nine, which were mostly too light."}, "notes": ["The layers lie in the ab plane.", "A carrier's mass is the harmonic mean over directions.", "The distance to the next band is the least at one k-point, among the states within 0.1 eV of the edge.", "Spin–orbit coupling on its heavy atoms can change the masses markedly.", "Coordinates of k are in the reciprocal axes of the conventional cell.", "The remaining notes are on the crystal's structure and ground state.", "The gap of a halide in r²SCAN+rVV10 is typically 25 to 35% too narrow, by our tests."], "values": {"electron_mass_mₑ": 0.71, "electron_masses_by_direction_mₑ": {"along [10−1]": 0.61, "along b": 0.66, "at 22° from the normal to the ab plane": 0.93}, "electron_mass_within_layers_mₑ": 0.65, "electron_density_of_states_mass_mₑ": 1.7, "effective_density_of_conduction_states_at_300_K_per_cm3": 5.7e+19, "conduction_bottom_at": "near k = (0.67, 0, 0.19)", "distance_to_the_next_conduction_band_eV": 0.99, "hole_mass_mₑ": 0.73, "hole_masses_by_direction_mₑ": {"along c": 0.49, "normal to the bc plane": 0.6, "along b": 2.6}, "hole_mass_within_layers_mₑ": 0.92, "hole_density_of_states_mass_mₑ": 0.9, "effective_density_of_valence_states_at_300_K_per_cm3": 2.1e+19, "valence_top_at": "Γ", "distance_to_the_next_valence_band_eV": "over 3"}, "structure": {"cell": {"a": 8.89, "b": 4.154, "c": 6.189, "beta": 122.66}, "sites": [["In", "2a", 0, 0, 0], ["Sn", "2a", 0.4859, 0, 0.4767], ["F", "2a", 0.0701, 0, 0.64], ["F", "2a", 0.5484, 0, 0.8588], ["F", "2a", 0.7519, 0, 0.5947]], "relaxed_in": "r²SCAN+rVV10", "starting_structure": "a calculated one, made by putting other elements into a structure from the Materials Project or the Crystallography Open Database and relaxing it with the learned potential PET-OMat"}, "ground_state": {"method": "r²SCAN+rVV10", "program": "dft", "energy_above_hull_meV_per_atom": 97, "magnetic_order": "none"}, "notes_on_the_results": {"notes": ["Holes, whose edge lies at Γ: 0.49 mₑ along c, 0.60 normal to the bc plane and 2.62 along b, with a harmonic mean of 0.73. Within the layers the mass runs from 0.56 mₑ along a to 2.62 along b, with a harmonic mean of 0.92. Their density-of-states mass, with all bands and valleys, is 0.90 mₑ. At the edge's own wavevector, the next band lies 4.11 eV lower. Among the states within 0.1 eV of the edge, that vertical distance falls to about 3.77 eV.", "The remaining notes are on the crystal's structure and ground state.", "The crystal's relaxation began in space group P1 with 5 atoms in the primitive cell, and ended within 0.03 Å of the higher symmetry of space group Cm."]}, "run_times": {"this_property": ["r²SCAN+rVV10 single point with band energies, 4 runs (5 atoms, 90 k-points): from 9 s (bands at 291 k-points) to 15 s (bands at 320 k-points) on 16 vCPUs (AMD EPYC), summing to 46 s.", "r²SCAN+rVV10 single point with band energies, 2 runs (5 atoms, 90 k-points): 8 s (bands at 1 k-point) and 14 s (bands at 157 k-points) on 4 vCPUs (AMD EPYC).", "BoltzTraP2, band interpolation and Boltzmann transport (5 atoms, 2 bands, 724 irreducible k-points): 23 s on 4 vCPUs (Intel Xeon).", "Together these used 15 vCPU-minutes."]}}